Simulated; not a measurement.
{"material": "amorphous Ge₄₃Si₂₄Se₃₃", "family": "infrared chalcogenide glasses", "design": {"base": "Ge", "second": "Se", "second_percent": 33, "third": "Si", "third_percent": 24, "fourth": null, "fourth_percent": 0}, "nominal_atomic_percent": {"Ge": 43.0, "Se": 33.0, "Si": 24.0}, "method": "A learned potential (a NEP) cooled 6 melts of about 100 atoms (starting temperature 1200 K) at 0.7 K/ps, under 0.3 GPa, and another, PET-MAD, annealed them. r²SCAN+rVV10 then relaxed each glass's atoms and volume at 0 K. The melts were cooled under a load, which was chosen to bring six trial glasses near their measured densities. So fast a quench leaves more disorder than a real glass has, and the composition may really crystallise or unmix. The cells were relaxed in r²SCAN+rVV10 at one k-point, without spin, first by VASP and then more tightly by our DFT code, which moved a cell's atoms by up to 0.85 Å. The density, the neighbours, the spectrum and HSE06's levels are our DFT code's, of the cells as it left them. The moduli, the formation energy and any dielectric constant are VASP's, of the cells as VASP had left them. A cell counts as relaxed if no force is over 0.15 eV/Å. A learned potential proposes how the ions follow a strain or a field, and directions in which it slides are pinned. That can leave one cell's modulus a fifth too high. The moduli are Voigt's averages, an upper bound. Neighbours are counted within 0.4 Å of the sum of their covalent radii but not across four-membered rings, and their means are over the atoms. The mean bond length averages each kind of bond's median. The formation energy is from the elements' crystals and molecules, whose runs had their own cutoff and k-meshes, with no correction. The electrons' responses are plain r²SCAN's. The spectrum is our DFT code's, of independent electrons on a 2×2×2 mesh, with the empty bands raised by HSE06's shift. Tauc's line is fitted where α is 100,000 to 400,000 per cm. The index is at 1550 nm, from that spectrum alone. The index leaves out the defects' absorption, below the Tauc gap or under 0.25 eV in r²SCAN. From that cut up to the foot of the range of Tauc's fit, or to 0.2 eV above the cut if that is higher, ε₂ is capped by a curve of Tauc's form, (1 − cut/E)², which is scaled to meet the spectrum there, so that ε₂ falls to zero with no step. That shape is a choice. The index's standard error holds the cut and the cap still. A nearly gapless cell's index can be a fifth from the others'. In plain r²SCAN the mean gap of the cells is 0.54 eV at Γ, but 0.31 eV on the spectrum's mesh, so a gap at Γ can overstate a cell's band gap.", "check_against_measurements": {"summary": "Against measurements on chalcogenide films and glasses, this method's mean error, and its root-mean-square error in a change, were: density 3% low and 4% (32 cases, and 1 with no value); Young's modulus 14% low and 20% (32 cases); index 7% high and 11% (18 cases); dielectric constant κ 4% high and 24% (8 cases, and 2 with no value); Tauc gap 22% low and 29% (27 cases). Over amorphous materials of all sorts, they were 1% high and 2% for 50 bond lengths, and 1% high and 13% for 53 coordination numbers. Between like materials the Tauc gap did no better than predicting no change. There were too few cases to judge dielectric constant κ. No formation energy or thermal conductivity was compared. The check didn't have the cap on the spectrum, or our DFT code's relaxation, spectra and levels, so the errors with those are untested.", "properties": {"density": {"bar": "met", "least_change_taken_as_resolved": "10%"}, "Young's modulus": {"bar": "missed, with an error in a change of 20%, against a bar of 13% and 44% for predicting no change", "least_change_taken_as_resolved": "22%"}, "refractive index": {"bar": "missed, with an error in a change of 11%, against a bar of 3.5% and 22% for predicting no change", "least_change_taken_as_resolved": "13%"}, "mean bond length": {"bar": "missed, with an error in a change of 2.7% among films, against a bar of 2% and 22% for predicting no change", "least_change_taken_as_resolved": "4%"}, "mean coordination number": {"bar": "missed, with an error in a change of 13% (15% among films), against a bar of 10% and 69% for predicting no change", "least_change_taken_as_resolved": "17%"}}, "failed": {"Tauc gap, between like materials": "an error in a change of 29%, against a bar of 9% and 24% for predicting no change"}}, "density_g_per_cm3": {"mean": 4.331, "standard_error": 0.018, "cells": 6}, "youngs_modulus_gpa": null, "refractive_index": {"mean": 3.565, "standard_error": 0.031, "cells": 6}, "tauc_gap_ev": {"mean": 0.879, "standard_error": 0.045, "cells": 6}, "mean_coordination": {"mean": 3.333, "standard_error": 0.008, "cells": 6}, "mean_bond_length_angstrom": {"mean": 2.418, "standard_error": 0.004, "cells": 6}, "formation_energy_ev_per_atom": {"mean": -0.046, "standard_error": 0.006, "cells": 6}, "reuss_lower_bound_on_youngs_modulus_gpa": null, "neighbours": {"Ge": {"Ge": {"number": 2.155, "median_distance_angstrom": 2.499}, "Se": {"number": 0.81, "median_distance_angstrom": 2.465}, "Si": {"number": 0.88, "median_distance_angstrom": 2.412}}, "Se": {"Ge": {"number": 1.056, "median_distance_angstrom": 2.465}, "Si": {"number": 1.121, "median_distance_angstrom": 2.301}}, "Si": {"Ge": {"number": 1.576, "median_distance_angstrom": 2.412}, "Se": {"number": 1.542, "median_distance_angstrom": 2.301}, "Si": {"number": 0.889, "median_distance_angstrom": 2.347}}}, "spectrum": {"note": "Near and below the gap it includes the defect states that so fast a quench leaves. There one cell's transition can dominate, and so coarse a mesh can exaggerate it. Points that those lowest transitions dominate are left out.", "photon_energy_ev": [0.9, 1.4, 1.9, 2.4, 2.9, 3.4, 3.9], "epsilon_2": [2.675, 4.125, 6.016, 8.238, 10.443, 12.382, 13.732]}, "each_cells_hse06_gap_between_levels_at_gamma_ev": [0.537, 0.883, 0.749, 0.859, 0.865, 0.787], "hse06_shift_of_the_spectrum_ev": 0.329, "each_cells_refractive_index": [3.581, 3.448, 3.62, 3.604, 3.641, 3.493], "notes_on_the_results": {"why_null": "Values of youngs_modulus_gpa and reuss_lower_bound_on_youngs_modulus_gpa that aren't known to be sound are left out.", "remarks": ["Cell 1 gave no response to a field. As VASP had left it, its gap in r²SCAN is under 0.25 eV, which is too narrow for a finite field.", "Cell 2 gave no response to a field. As VASP had left it, its ε∞ was very uneven or far too large, as a level in the gap can make it, and is left out.", "Cell 3 gave no response to a field. As VASP had left it, its gap in r²SCAN is under 0.25 eV, which is too narrow for a finite field.", "HSE06's highest filled and lowest empty levels at Γ may be a defect's.", "HSE06's shift is how much further apart it puts the six levels on each side of the gap, on average, than r²SCAN does.", "Tauc's line is fitted to the cells' mean r²SCAN spectrum of independent electrons, raised by HSE06's shift, where α is 100,000 to 400,000 cm⁻¹.", "The cells that have a spectrum have a mean density of 4.331 g/cm³.", "The index depends on the place and the shape of its cut. With a linear ramp from 0.2 eV below the cut to 0.2 eV above it, in place of the cap, it would be 3.753."]}, "run_times": ["melt and quench on a learned NEP in LAMMPS, and an anneal on PET-MAD-S 1.6, 6 runs (100 atoms): 957 to 1,515 s each on 4 vCPUs (AMD EPYC, Intel Xeon).", "r²SCAN+rVV10 relaxation in our DFT code, 6 runs (100 atoms): 53 to 224 s each on 8 vCPUs (AMD EPYC, Intel Xeon).", "r²SCAN optical spectrum and HSE06 levels in our DFT code, 6 runs (100 atoms): 89 to 162 s each on 16 vCPUs (AMD EPYC, Intel Xeon)."]}